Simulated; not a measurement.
{"formula": "Nb4W3Rh", "space_group": "Pmmm", "property": "plasma frequency and Fermi velocity", "method": {"name": "r²SCAN", "program": "The DFT code and BoltzTraP2 26.3.1", "known_error": "In our tests on 28 metals, its plasma frequencies missed the measured ones by 13% in the median and were mostly too high, most of all in the magnets Fe and FeSn, at 1.7 and 2.6 times the measured."}, "notes": ["BoltzTraP2 interpolated the bands from 4725 irreducible k-points. The sums over the Fermi surface are at 300 K, without spin–orbit coupling. The plasma frequency is Drude's, unscreened. All electrons are taken to have one mean free path λ, which isn't calculated. Correlations that make electrons heavier are left out."], "values": {"plasma_frequency_eV": 4.99, "rms_fermi_velocity_1e5_m_per_s": 4.94, "resistivity_times_mean_free_path_1e-16_ohm_m2": 11.1, "lowest_plasma_frequency_eV": 4.79, "highest_plasma_frequency_eV": 5.32, "resistivity_times_mean_free_path_along_best_axis_1e-16_ohm_m2": 10.0, "resistivity_times_mean_free_path_along_worst_axis_1e-16_ohm_m2": 12.0}, "structure": {"cell": {"a": 3.23, "b": 4.559, "c": 9.039}, "sites": [["Nb", "1a", 0, 0, 0], ["Nb", "1c", 0, 0, 0.5], ["Nb", "2r", 0, 0.5, 0.2503], ["W", "1f", 0.5, 0.5, 0], ["W", "2s", 0.5, 0, 0.2542], ["Rh", "1h", 0.5, 0.5, 0.5]], "relaxed_in": "r²SCAN", "starting_structure": "a calculated one from the Alexandria database"}, "ground_state": {"method": "r²SCAN", "program": "dft", "energy_above_hull_meV_per_atom": 58, "magnetic_order": "none"}, "notes_on_the_results": {"notes": ["The plasma frequency is 5.32 eV along a, 4.84 along b and 4.79 along c, with a root mean square of 4.99. On their own k-mesh, these sums have 0.65 states per eV and atom at the Fermi level.", "The resistivity times λ is 10.0 × 10⁻¹⁶ Ω m² along a, 11.5 along b and 12.0 along c, with a harmonic mean of 11.1."]}, "run_times": {"this_property": ["r²SCAN single point with band energies (8 atoms, 324 k-points, bands at 112 k-points): 22 s on 4 vCPUs (AMD EPYC).", "r²SCAN single point with band energies, 12 runs (8 atoms, 324 k-points): from 10 s (bands at 264 k-points) to 21 s (bands at 1,181 k-points) on 16 vCPUs (AMD EPYC), summing to 3.0 min.", "BoltzTraP2, band interpolation and Boltzmann transport, 4 runs (8 atoms): from 6 s (9 bands, 112 irreducible k-points) to 23 s (10 bands, 1,740 irreducible k-points) on 4 vCPUs (AMD EPYC), summing to 45 s.", "BoltzTraP2, band interpolation and Boltzmann transport (8 atoms, 10 bands, 4,725 irreducible k-points): 95 s on 32 vCPUs (AMD EPYC).", "Together these used 1.7 vCPU-hours."]}}